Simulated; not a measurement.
{"title": "HF splitting its H–F bond, from starts over Al and N, on bare AlN(10-10)", "sort": "an etchant's dissociation", "process": "chemical etching, by neutral molecules or atoms in a vacuum, with no ions, light or solvent", "equation": "the surface + HF(g) → F (on 1 Al) + H (on 1 N)", "notation": "A star marks an atom that is bound to the rest of the solid, a dot a dangling bond, and (g) one molecule or atom in the gas.", "surface": "bare AlN(10-10).", "molecules": ["HF, hydrogen fluoride"], "series": [{"series": "A molecule parts over two of the surface's atoms (the proton's relay: none; the surface: bare AlN(10-10); the atoms to which its halves are drawn: Al and N)", "what_changes": "the etchant", "here": "HF"}, {"series": "A molecule parts over two of the surface's atoms (the etchant: HF; the proton's relay: none; the atoms to which its halves are drawn: a cation and N)", "what_changes": "the surface and its site", "here": "bare AlN(10-10); Al and N"}, {"series": "A molecule parts over two of the surface's atoms (the etchant: HF; the proton's relay: none; the surface: bare AlN(10-10); the atoms to which its halves are drawn: Al and N; the earlier steps' gas: HF)", "what_changes": "the number of earlier steps on that atom", "here": "0"}], "method": {"slab": "The slab was cut from the bulk crystal, with 4 bilayers and a bare, relaxed back. The lowest 2 are held. For this record DFT relaxed all but the 48 held atoms of the slab's 96 (Al₄₈N₄₈), in a periodic cell of 10.56 by 9.95 Å at 118° (0.93 nm²) that is 25 Å high. The cell's sides and the held atoms' places were set beforehand, with our DFT code, another plane-wave PAW code.", "dft": "Plane-wave PAW DFT in VASP 6.6.1, with a cutoff of 500 eV, the Γ point alone, Gaussian smearing of 0.01 eV and a dipole correction. Each gas is one molecule in a box, at the same cutoff. The PAW datasets are VASP's Al, F_GW_new, H_GW and N_GW_new, whose projectors are applied in real space on slabs. Structures were converged on r²SCAN+rVV10's own forces, to 0.03 eV/Å unless a doubt says otherwise, by our optimiser, in which a learned potential only chooses the next point. Each energy is then a single point from a fresh start, with its total moment held at a whole number. Where a closed shell on a slab had orbitals that polarise easily, or a narrow gap, a start with opposed moments was tried too, and a triplet if that won, if the gap was narrow or, in r²SCAN+rVV10, if one atom had filled and empty levels close together. A molecule with a small gap was tried at other total moments. Other methods began from r²SCAN+rVV10's moments, and on a slab kept an open shell's total. The lowest state is given, and that search can miss a lower one. The values in HSE06-D3(BJ), rev-vdW-DF2 and RPBE are such single points on r²SCAN+rVV10's structures, and not those methods' own minima or saddles. RPBE has no dispersion term, so can put a state that dispersion binds, as it does a large adsorbed molecule, far too high. Short launches in RPBE start each run, seed its spins, and print the charges of r²SCAN+rVV10's orbitals, which they then hold still. Their energies and forces, of which VASP can warn, aren't used. HSE06's exact exchange is on VASP's coarser grid (PRECFOCK = Fast), which by an estimate puts about 1% of such cases off by 0.02 to 0.05 eV, or over 10% of a small value.", "search": "Paths were searched with the potential PET-MAD (PET-MAD-S 1.6, learned from r²SCAN without spin), with D3(BJ) added. From 4 choices of reacting atoms it relaxed 80 poses with the bonds half made, tried to climb from 3 of them to saddles, and drove the bonds from 10 other starts, and found 10 paths, repeats included. The choices were of these sorts: over two bonded atoms; over two atoms that aren't bonded. One of the lowest paths was then tried in DFT. A lower path, or another reaction altogether, may exist. Any barrier between the gas and the path's start wasn't searched for in DFT. Beside those counts, a second search from 23 new starts, with another learned potential, offered DFT no further path.", "zero_point_terms": "They are harmonic, from the vibrations of 8 atoms at and around the reacting bonds, with all the others held. DFT's are from central differences of 0.03 Å, which soften the turning of an X–H, so that a free H₂'s or HF's reads up to about 200i cm⁻¹. "}, "known_errors": ["This sort of step hasn't been checked against measurements. Where 17 saddles from the same search were set against experiments, mostly for small molecules on silicon and metals, r²SCAN+rVV10's energy from the gas was off by 0.38 eV on average (70% of their mean size), and too low in 16. These checks, and any counts of repeated searches, are from calculations in our DFT code, another code. The quickest 26 of 28 steps that were searched afresh in both codes had the same sort of outcome, though in one a search found only a part of the path. Their r²SCAN+rVV10 barriers and other energies differed by a mean 0.018 eV (under 2%), and by at most 0.05 eV but for two reaction energies (0.13 and 0.28 eV), whose searches probably found different products. The other 2 weren't compared.", "In a random 44 steps with a whole barrier, a harder search from another seed moved that by a mean 0.04 eV (3%), and lowered no highest saddle by over 0.05 eV, but in two it found only a barrier 0.3 or 0.5 eV (5 or 48%) higher. Of eight with a partial or stray path, it lowered one by 1.05 eV (75% of those barriers' mean). Of 11 with no barrier, it gave a saddle in one. ", "Energies are electronic ones, extrapolated to no smearing, with no zero-point, thermal or entropy terms and no spin–orbit coupling. They hold for this slab and coverage, and the slab's size wasn't varied for this case."], "reacting_bonds": {"mechanism_searched": "The molecule's F is drawn towards Al, but may end elsewhere. Its H is drawn towards N, but may end elsewhere.", "site_and_mechanism": "over two bonded atoms", "bonds_to_break": ["F97–H98"], "pairs_that_the_search_drew_together": ["Al85–F97", "N91–H98"]}, "outcome": "No barrier was found along this path. DFT followed it downhill to the reacted state. It starts 0.30 eV below the reactants apart, with the gas's nearest atom 2.7 Å from one of the surface's.", "values": [{"quantity": "barrier from the path's start to its end", "definition": "No saddle was found, in r²SCAN+rVV10. The other methods didn't test that.", "eV": {"r²SCAN+rVV10": 0.0}}, {"quantity": "reaction energy", "definition": "The energy of the path's end less that of the reactants apart. It's negative where the step releases energy. The product is the minimum in which this path ends, and may not be the lowest.", "eV": {"r²SCAN+rVV10": -3.71, "HSE06-D3(BJ)": -3.6, "rev-vdW-DF2": -3.44, "RPBE": -3.15}, "agreement": "The slab's 3 methods with dispersion agree on the sign, and span 0.27 eV, or 7% of r²SCAN+rVV10's value. RPBE, without dispersion, has the same sign as r²SCAN+rVV10.", "zero_point_term_to_add_eV": {"r²SCAN+rVV10": 0.12}}], "notes": ["A separate search over sites and conformers found no product of this equation alone that lies more than 0.05 eV below this path's."], "states": {"about": "All of these are r²SCAN+rVV10's, unless a key names another method. An atom's number is its place in the cell, and a bonded neighbour is any atom within about 1.3 times the sum of the covalent radii, which at a saddle can be a mere contact. Energies count from the surface before the step, with any arriving gas far away. Stiff vibrations are the harmonic ones above 1300 cm⁻¹, of the atoms around the reacting bonds alone. A slab's gap and edges are those of the whole thin slab at its k-points, surface states and underside included, so they aren't the material's own. Where a molecule has no bound empty level, its LUMO is a state of its box. The dipole is the whole cell's, and is positive where its positive end is on top. Bader's charges are from VASP's smooth valence density, in basins that critic2 found, and in tests lay up to 0.23 e from those of our DFT code (about 6% of Si's, and 10% of H's). ", "in_order": [{"state": "the surface before the step", "is": "a minimum", "bonded_neighbours_Å": {"Al85": "N91 1.76, N81 1.83, N79 1.83", "N91": "Al85 1.76, Al76 1.83, Al74 1.83"}, "bader_charges_e": {"Al85": 2.34, "N91": -2.33}, "gap_eV": {"r²SCAN+rVV10": 3.12, "HSE06-D3(BJ)": 3.89}, "band_edges_from_the_vacuum_eV": {"r²SCAN+rVV10": {"highest_filled": -5.85, "lowest_empty": -2.73}, "HSE06-D3(BJ)": {"highest_filled": -6.34, "lowest_empty": -2.45}}, "dipole_e_Å": -0.01}, {"state": "the arriving gas", "is": "a molecule of HF", "lengths_Å": {"F97–H98": 0.92}, "stiff_vibrations_per_cm": [4055], "bonded_neighbours_Å": {"F97": "H98 0.92", "H98": "F97 0.92"}, "bader_charges_e": {"F97": -0.77, "H98": 0.77}, "homo_lumo_gap_eV": {"r²SCAN+rVV10": 9.72, "HSE06-D3(BJ)": 10.73}}, {"state": "the path's start", "is": "no minimum, but the point from which DFT's free relaxation began, as the potential's search placed it", "energy_eV": -0.3, "lengths_Å": {"F97–H98": 0.93, "Al85–F97": 3.61, "N91–H98": 2.68}}, {"state": "the path's end", "is": "a minimum", "energy_eV": -3.71, "lengths_Å": {"F97–H98": 2.56, "Al85–F97": 1.67, "N91–H98": 1.02}, "stiff_vibrations_per_cm": [3417], "bonded_neighbours_Å": {"Al85": "F97 1.67, N79 1.88, N81 1.88, N91 1.91", "N91": "H98 1.02, Al76 1.88, Al74 1.88, Al85 1.91", "F97": "Al85 1.67", "H98": "N91 1.02"}, "bader_charges_e": {"Al85": 2.44, "N91": -2.04, "F97": -0.87, "H98": 0.42, "sum over the atoms from the gas": -0.45}, "gap_eV": {"r²SCAN+rVV10": 3.05, "HSE06-D3(BJ)": 3.82}, "dipole_e_Å": -0.24}]}, "structures": {"about": "Positions in Å of the reacting groups and the atoms that hold them, with the vacuum along +z. The minima and saddles are r²SCAN+rVV10's. The slab is periodic in its plane, so two bonded atoms may be printed a cell apart.", "the path's start": "Al74 -4.67 8.76 14.11; Al76 -1.94 10.22 14.10; N79 -3.23 6.05 14.02; N81 -0.49 7.51 14.02; Al85 -2.20 7.42 14.67; N91 -3.03 8.97 14.91; F97 -2.20 8.22 18.19; H98 -2.57 8.77 17.54", "the path's end": "Al74 -4.71 8.74 14.04; Al76 -1.90 10.24 14.04; N79 -3.23 6.07 14.01; N81 -0.51 7.52 14.01; Al85 -2.13 7.29 14.93; N91 -3.03 8.97 14.84; F97 -1.99 7.02 16.57; H98 -3.15 9.18 15.84"}, "run_times": ["search for the step's paths with the learned potential PET-MAD and D3(BJ) (98 atoms): 506 s on 16 vCPUs (AMD EPYC).", "starts for a second search with the learned potential PET-MAD and D3(BJ) (98 atoms): 172 s on 8 vCPUs (AMD EPYC).", "searches for saddles and their ends with a learned potential, and not DFT (98 atoms): 7 s on one shared H100.", "r²SCAN+rVV10 relaxation in VASP, with the learned potential PET-MAD choosing the steps (96 atoms): 227 s on 16 vCPUs (AMD EPYC).", "r²SCAN+rVV10 single point in VASP, after a rough start in RPBE, 5 runs (96 to 98 atoms): 160 to 268 s each on 32 vCPUs (AMD EPYC, Intel Xeon).", "r²SCAN+rVV10 relaxation of a molecule in VASP, with the learned potential PET-MAD choosing the steps (2 atoms): 112 s on 8 vCPUs (AMD EPYC).", "r²SCAN+rVV10 single point of a molecule in VASP, after a rough start in RPBE (2 atoms): 94 s on 8 vCPUs (AMD EPYC).", "r²SCAN+rVV10 search for saddles and their ends in VASP, with the learned potential PET-MAD choosing the steps (98 atoms): 741 s on 32 vCPUs (AMD EPYC).", "search for the lowest product with the learned potential PET-MAD and D3(BJ) (98 atoms): 227 s on 16 vCPUs (AMD EPYC).", "r²SCAN+rVV10 relaxation in VASP, with the learned potential PET-MAD choosing the steps, 2 runs (98 atoms): 174 to 177 s each on 32 vCPUs (Intel Xeon).", "rev-vdW-DF2 single point of a molecule in VASP, after a rough start in RPBE (2 atoms): 34 s on 8 vCPUs (AMD EPYC).", "RPBE single point of a molecule in VASP, after a rough start in RPBE (2 atoms): 20 s on 8 vCPUs (AMD EPYC).", "HSE06-D3(BJ) single point of a molecule in VASP, after a rough start in RPBE (2 atoms): 30 s on 8 vCPUs (AMD EPYC).", "rev-vdW-DF2 single point in VASP, after a rough start in RPBE, 2 runs (96 to 98 atoms): 146 to 252 s each on 16 vCPUs (AMD EPYC).", "RPBE single point in VASP, after a rough start in RPBE, 2 runs (96 to 98 atoms): 76 to 148 s each on 16 vCPUs (AMD EPYC, Intel Xeon).", "HSE06-D3(BJ) single point in VASP, after a rough start in RPBE, 2 runs (96 to 98 atoms): 444 to 527 s each on 32 vCPUs (AMD EPYC).", "r²SCAN+rVV10 force constants by finite differences in VASP, 2 runs (96 to 98 atoms): 1,542 to 2,749 s each on 32 vCPUs (AMD EPYC).", "r²SCAN+rVV10 force constants by finite differences in VASP (2 atoms): 263 s on 8 vCPUs (AMD EPYC)."]}